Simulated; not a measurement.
{"formula": "Y3Zn2Al4", "space_group": "C2/m", "property": "Bader charges", "method": {"name": "r²SCAN, with Bader's analysis of the density", "program": "our DFT code", "known_error": "In our tests on over 100 crystals, our DFT code's and VASP's mean charges of an element differed by 0.01 e in the median, and by about 0.3 e at most, in perchlorates, where our DFT code's match a calculation with all the electrons."}, "notes": ["Sites are numbered by element in the order of the structure's list, and are given only where an element's atoms differ by 0.05 e or more.", "A Bader charge is not an oxidation state: in a salt it's usually smaller, and in an alloy it also counts how the atoms share the space.", "Our own script averages the atoms' charges, and gives any maximum of the density on a bond between two like atoms of a non-metal or metalloid to those atoms.", "Electrons between the atoms, as in an electride, count as an atom's unless the density has a maximum there."], "values": {"mean_charges_e": {"Y": 1.51, "Zn": -1.46, "Al": -0.4}, "charges_of_unlike_sites_e": {"Al1": -0.28, "Al2": -0.52}, "mean_basin_volumes_Å3": {"Y": 16.7, "Zn": 25.1, "Al": 21.6}}, "structure": {"cell": {"a": 10.569, "b": 4.476, "c": 8.529, "beta": 112.31}, "sites": [["Y", "2a", 0, 0, 0], ["Y", "4i", 0.3317, 0, 0.3363], ["Zn", "4i", 0.3917, 0, 0.7233], ["Al", "4i", 0.049, 0, 0.3799], ["Al", "4i", 0.2732, 0, 0.9357]], "relaxed_in": "r²SCAN", "starting_structure": "a calculated one from the Alexandria database"}, "ground_state": {"method": "r²SCAN", "program": "our DFT code", "energy_above_hull_meV_per_atom": 9, "magnetic_order": "none"}, "run_times": {"this_property": ["Our DFT code, r²SCAN single point with Bader charges (9 atoms, 480 k-points): 10 s on 16 vCPUs (AMD EPYC)."]}}